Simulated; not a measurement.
{"formula": "Pd3Pt4Zn", "space_group": "C2/m", "property": "orbital make-up of the electronic states", "method": {"name": "r²SCAN, with Löwdin's projections of the states", "program": "our DFT code", "known_error": "In our tests on 61 crystals, our DFT code and VASP agreed within 0.05 eV on a centre and 1 point on a share nine times in ten, but another choice of orbitals often changes a share by 10 to 60% of itself, and typically moves a centre by 0.1 eV, or by 0.3 for an early metal's d and 0.7 for a metal's p."}, "notes": ["Our DFT code projects the states on free atoms' orbitals, made orthogonal by Löwdin's method, and our own script averages over energy, so counts and shares are approximate.", "A shell's centre is the mean energy of the middle 80% of its filled states, over all its element's atoms, and its marks are the means around their 10% and 90% points. Its count includes its share of the bonds, so a formally empty shell has one too.", "In our tests against measurement (in arXiv:1505.05245 and arXiv:2007.11150), r²SCAN put the d states of Zn and Cd 1.6 to 3.2 eV too high.", "Energies are from the Fermi level, and states are counted down to −12 eV, or −17 for Zn 3d. A shell may have gaps between its marks, so its centre is a mean and needn't be a level. Weight in a distant band can pull a mark far out, and the centre too.", "Densities of states are of both spins, and are converged to about 5%, except beside narrow peaks and in dips. Those at the Fermi level are averaged over about 0.1 eV, so beside a steep edge they take in its tail.", "The rest of the states lies in shells that aren't named, such as most elements' outer s, or in no orbital, as between the atoms. Most metals' empty p shells aren't projected on, so their neighbours' counts and shares take in part of that weight.", "These states are calculated without spin–orbit coupling, which would split Pt 5d."], "structure": {"cell": {"a": 18.791, "b": 2.762, "c": 4.731, "beta": 103.83}, "sites": [["Pd", "2a", 0, 0, 0], ["Pd", "4i", 0.251, 0, 0.2516], ["Pt", "4i", 0.1202, 0, 0.4692], ["Pt", "4i", 0.3759, 0, 0.0276], ["Zn", "2d", 0, 0.5, 0.5]], "relaxed_in": "r²SCAN", "starting_structure": "a calculated one from the Alexandria database"}, "values": {"filled_shells": {"Pd 4d": {"electrons_per_atom": 9.3, "centre_eV": -2.64, "lower_mark_eV": -5.0, "upper_mark_eV": -0.5}, "Pt 5d": {"electrons_per_atom": 9.0, "centre_eV": -3.29, "lower_mark_eV": -5.8, "upper_mark_eV": -0.7}, "Zn 3d": {"electrons_per_atom": 10.0, "centre_eV": -7.24, "lower_mark_eV": -7.6, "upper_mark_eV": -6.2}}, "states_at_the_fermi_level_per_eV_per_atom": 1.19, "mean_states_per_eV_per_atom_in_ranges_from_the_fermi_level": {"−1.5 to 0 eV": 1.37, "−0.3 to 0 eV": 1.37, "0 to 0.3 eV": 0.95, "0 to 1.5 eV": 0.44}, "shares_at_the_fermi_level_percent": {"Pt 5d": 49, "Pd 4d": 44, "the rest": 7}, "states_at_the_fermi_level_per_eV_per_atom_of_its_element": {"Pd 4d": 1.38, "Pt 5d": 1.17, "Zn 3d": 0.007}}, "ground_state": {"method": "r²SCAN", "program": "our DFT code", "energy_above_hull_meV_per_atom": 19, "magnetic_order": "none"}, "notes_on_the_results": {"notes": ["Within 1.5 eV of the Fermi level the density of states, per eV and atom and averaged over about 0.1 eV, is highest (1.56) at −1.45 eV. Within 1.5 eV of the Fermi level it is lowest (0.28) at the upper end of that range."]}, "run_times": {"this_property": ["Our DFT code, r²SCAN single point with density of states (8 atoms, 1,352 k-points, 8,064-point k-mesh for the density of states): 1.7 min on 16 vCPUs (AMD EPYC)."]}}